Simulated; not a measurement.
{"material": "amorphous Sr₀.₇Al₀.₃O₁.₁₅ on 4H-SiC", "family": "amorphous insulators on GaN and silicon carbide", "design": {"channel": "4H-SiC", "host": "Sr", "guest": "Al", "share": 0.3, "nitrogen": 0}, "what": "one cell of amorphous Sr₀.₇Al₀.₃O₁.₁₅", "formula": "Al16Sr37O61", "method": "Quenched from the melt with the learned potential PET-MAD, which also gave the vibrations, and relaxed with its cell in r²SCAN (our DFT code). The gap with vibrations is from one snapshot, so its difference from the gap at rest is noisy. A gap is at Γ. It passes over one filled level for every 20 anions, and up to as many empty ones that are spread over fewer than ten atoms. Our DFT code is version 0.2.0, and VASP is version 6.6.1, in our patched build r10. PET-MAD gives forces in two ways, as the gradient of its energy and by a quicker direct prediction, which needn't agree with it. This cell was quenched with the gradient, and the glasses in the method's own check against measurements with the direct forces. The optical permittivity is from r²SCAN in VASP.", "check_against_measurements": {"summary": "Barriers for holes were compared with 18 photoemission values from three groups, mostly of simple oxides on GaN. A change of insulator within one group's values was 0.63 eV off, against 1.03 eV for predicting no change, but among the metal oxides alone it was hardly better than predicting no change. Barriers for electrons failed the same check (1.6 eV off, no better than no change), and oxynitrides, the interface's own dipole and the other properties are unchecked.", "properties": {"barrier for holes": {"bar": "missed, with an error in a change of 0.63 eV, where 0.5 was allowed and predicting no change gives 1.03", "least_change_taken_as_resolved": "0.65 eV"}}, "failed": {"barrier for electrons": "an error in a change of 1.63 eV, against a bar of 0.50 and 1.60 for predicting no change"}}, "known_limit": "Against 12 measured cases on GaN and SiC, ten of this method's conduction edges were within about 0.8 eV, as often high as low. MgO's was about 3 eV too low, and that of an oxide of Al and Ti 1.5 eV too high. So a change in the barrier for electrons between insulators was no better than predicting none.", "caveats": ["By our own rule, a cell is partly crystallised if its cations' strongest Bragg peak is over half a perfect crystal's. Glassy ones have 0.15 to 0.4 of it, and some lie between.", "The hybrid's gaps of these glasses can miss those of real films by about 2 eV either way. Silica's is 9.9 eV against a measured 8.9 (Afanas'ev and Stesmans, 2000), and MgO's barriers on GaN are 2.3 eV for holes and 0.1 for electrons, against a measured 1.2 and 2.8 (Supardan and colleagues, 2019)."], "quench_ps": 13.8, "partly_crystallised": false, "density_g_cm3": 4.077, "optical_permittivity_zz": 3.06, "gap_ev": {"r2scan": 3.154, "hse06": 4.105, "dielectric_dependent_pbe0": 5.505, "dielectric_dependent_pbe0_with_vibrations": 5.24}, "cations": {"Al": {"anions_around": 4.0, "median_bond_angstrom": 1.768}, "Sr": {"anions_around": 5.784, "median_bond_angstrom": 2.549}}, "largest_force_left_ev_angstrom": 0.037, "structure_from_learned_potential": {"lattice_angstrom": [[12.453, 0.0, 0.0], [0.0, 12.453, 0.0], [0.0, 0.0, 12.453]], "sites_fractional": [["O", 0.5617, 0.5696, 0.9226], ["O", 0.4917, 0.4939, 0.6502], ["Sr", 0.8923, 0.4083, 0.4574], ["Sr", 0.8335, 0.2336, 0.91], ["Al", 0.991, 0.8648, 0.6799], ["O", 0.3127, 0.9504, 0.7606], ["O", 0.5659, 0.8281, 0.5338], ["Sr", 0.9599, 0.7261, 0.1964], ["Al", 0.505, 0.8411, 0.4045], ["O", 0.1302, 0.8618, 0.6569], ["Al", 0.2382, 0.8342, 0.7438], ["O", 0.0487, 0.9324, 0.9987], ["Sr", 0.2958, 0.2659, 0.5122], ["Al", 0.8173, 0.2711, 0.1598], ["Al", 0.5997, 0.7085, 0.9055], ["Al", 0.0674, 0.2666, 0.1187], ["Sr", 0.5995, 0.0771, 0.2623], ["O", 0.5651, 0.0088, 0.0788], ["Sr", 0.106, 0.3085, 0.8306], ["O", 0.5655, 0.2244, 0.4004], ["O", 0.3331, 0.9764, 0.1117], ["O", 0.9617, 0.5505, 0.3229], ["Sr", 0.6153, 0.3518, 0.2688], ["Sr", 0.9744, 0.6836, 0.4746], ["O", 0.0494, 0.3721, 0.2142], ["O", 0.6505, 0.183, 0.8583], ["O", 0.454, 0.1781, 0.1701], ["Al", 0.6346, 0.1418, 0.7244], ["O", 0.6193, 0.8146, 0.3175], ["Sr", 0.4088, 0.114, 0.781], ["O", 0.8517, 0.0436, 0.9546], ["O", 0.586, 0.5, 0.3833], ["Sr", 0.914, 0.1646, 0.6254], ["O", 0.1621, 0.3074, 0.0237], ["O", 0.2743, 0.5386, 0.2178], ["Sr", 0.6634, 0.9891, 0.9168], ["Sr", 0.1965, 0.0841, 0.0004], ["O", 0.5177, 0.8214, 0.9171], ["O", 0.9319, 0.2421, 0.0832], ["O", 0.2686, 0.2277, 0.7156], ["O", 0.7395, 0.0007, 0.3977], ["O", 0.8267, 0.5479, 0.8868], ["Sr", 0.1698, 0.0657, 0.6701], ["Al", 0.9396, 0.4628, 0.2161], ["Sr", 0.5462, 0.2716, 0.9986], ["O", 0.578, 0.0085, 0.7363], ["Sr", 0.3584, 0.4101, 0.7641], ["O", 0.1793, 0.4508, 0.7193], ["O", 0.9513, 0.9652, 0.5886], ["Sr", 0.167, 0.4602, 0.3466], ["Sr", 0.6003, 0.8187, 0.1251], ["Sr", 0.8309, 0.7499, 0.8436], ["Sr", 0.4574, 0.5821, 0.267], ["O", 0.1149, 0.1431, 0.1692], ["Sr", 0.1218, 0.632, 0.745], ["O", 0.3553, 0.4727, 0.9604], ["Sr", 0.2491, 0.7404, 0.255], ["O", 0.5317, 0.2175, 0.6603], ["O", 0.0601, 0.1017, 0.8431], ["Al", 0.1409, 0.4399, 0.5849], ["Al", 0.9462, 0.5707, 0.961], ["O", 0.9344, 0.9072, 0.8005], ["Al", 0.4361, 0.0676, 0.078], ["O", 0.1995, 0.0862, 0.469], ["O", 0.262, 0.4703, 0.5152], ["O", 0.649, 0.7174, 0.771], ["O", 0.923, 0.3046, 0.7565], ["O", 0.4114, 0.7348, 0.3831], ["O", 0.0911, 0.3246, 0.5186], ["O", 0.0358, 0.5325, 0.5718], ["Sr", 0.7604, 0.9145, 0.5854], ["O", 0.52, 0.4511, 0.1164], ["Sr", 0.4908, 0.8365, 0.7157], ["Sr", 0.6476, 0.5274, 0.7481], ["Sr", 0.3115, 0.0836, 0.2984], ["Sr", 0.7181, 0.5205, 0.0502], ["O", 0.7595, 0.4912, 0.5844], ["O", 0.3943, 0.1424, 0.9656], ["Al", 0.9727, 0.0022, 0.8945], ["Sr", 0.9274, 0.0253, 0.1432], ["O", 0.1622, 0.7399, 0.0834], ["Al", 0.7547, 0.8647, 0.3369], ["O", 0.1789, 0.7887, 0.8672], ["Al", 0.4606, 0.5434, 0.0215], ["O", 0.7365, 0.1116, 0.6343], ["O", 0.052, 0.5135, 0.893], ["O", 0.7816, 0.1588, 0.2384], ["Al", 0.8351, 0.1083, 0.3651], ["Sr", 0.3257, 0.3304, 0.15], ["O", 0.0865, 0.7738, 0.3407], ["Sr", 0.0721, 0.9386, 0.439], ["O", 0.4461, 0.6699, 0.089], ["O", 0.8149, 0.8647, 0.2104], ["Sr", 0.379, 0.6164, 0.5525], ["O", 0.8234, 0.3867, 0.2445], ["O", 0.9567, 0.0458, 0.3341], ["Sr", 0.0743, 0.2033, 0.3622], ["O", 0.9226, 0.538, 0.0974], ["Sr", 0.3428, 0.8121, 0.993], ["O", 0.8702, 0.218, 0.4451], ["Sr", 0.5953, 0.3665, 0.538], ["O", 0.975, 0.7112, 0.969], ["Sr", 0.6697, 0.647, 0.4779], ["Sr", 0.5632, 0.0755, 0.5156], ["Al", 0.0885, 0.7966, 0.9771], ["O", 0.2621, 0.2823, 0.3224], ["O", 0.7179, 0.3109, 0.0683], ["O", 0.7042, 0.723, 0.9993], ["Sr", 0.1862, 0.5266, 0.0404], ["O", 0.3107, 0.7233, 0.6979], ["O", 0.9412, 0.7326, 0.6719], ["O", 0.4641, 0.9742, 0.375], ["O", 0.8091, 0.7813, 0.4369], ["Sr", 0.9093, 0.4843, 0.7171]]}, "structure_after_r2scan": {"lattice_angstrom": [[12.469, -0.194, -0.073], [-0.194, 11.845, 0.081], [-0.073, 0.081, 12.825]], "sites_fractional": [["O", 0.5643, 0.5555, 0.9252], ["O", 0.4805, 0.5092, 0.632], ["Sr", 0.8376, 0.42, 0.4259], ["Sr", 0.8289, 0.2453, 0.906], ["Al", 0.9939, 0.8659, 0.6816], ["O", 0.3291, 0.9627, 0.7369], ["O", 0.5628, 0.8342, 0.5327], ["Sr", 0.9763, 0.7325, 0.2042], ["Al", 0.5059, 0.8347, 0.4047], ["O", 0.133, 0.8681, 0.6725], ["Al", 0.2462, 0.8456, 0.7512], ["O", 0.0377, 0.9336, 0.0028], ["Sr", 0.3032, 0.2737, 0.5194], ["Al", 0.814, 0.2667, 0.1511], ["Al", 0.6042, 0.7018, 0.8987], ["Al", 0.0684, 0.2681, 0.1218], ["Sr", 0.6005, 0.0632, 0.266], ["O", 0.5622, 0.9937, 0.0871], ["Sr", 0.105, 0.3119, 0.837], ["O", 0.5559, 0.2174, 0.3945], ["O", 0.3304, 0.9646, 0.1306], ["O", 0.9549, 0.5597, 0.3113], ["Sr", 0.6069, 0.3378, 0.255], ["Sr", 0.9733, 0.6725, 0.4767], ["O", 0.0547, 0.3822, 0.2107], ["O", 0.6419, 0.2049, 0.8425], ["O", 0.4563, 0.1789, 0.17], ["Al", 0.6376, 0.148, 0.7144], ["O", 0.6182, 0.804, 0.3224], ["Sr", 0.4166, 0.1302, 0.7848], ["O", 0.8475, 0.0452, 0.9484], ["O", 0.6123, 0.4921, 0.3717], ["Sr", 0.9183, 0.1812, 0.6136], ["O", 0.1699, 0.3046, 0.0336], ["O", 0.2845, 0.5503, 0.2218], ["Sr", 0.6529, 0.9926, 0.9169], ["Sr", 0.197, 0.0834, 0.0094], ["O", 0.5217, 0.817, 0.9039], ["O", 0.932, 0.2452, 0.0818], ["O", 0.2827, 0.2578, 0.7338], ["O", 0.7428, 0.9958, 0.3981], ["O", 0.8333, 0.5306, 0.8866], ["Sr", 0.1708, 0.0882, 0.6698], ["Al", 0.9405, 0.4675, 0.2079], ["Sr", 0.5371, 0.2747, 0.9945], ["O", 0.5895, 0.0062, 0.7366], ["Sr", 0.3322, 0.4567, 0.7606], ["O", 0.1371, 0.4683, 0.7089], ["O", 0.9561, 0.9658, 0.5868], ["Sr", 0.1616, 0.4869, 0.3467], ["Sr", 0.6315, 0.8101, 0.1295], ["Sr", 0.8328, 0.7424, 0.8374], ["Sr", 0.4722, 0.5864, 0.2682], ["O", 0.111, 0.1408, 0.1769], ["Sr", 0.1144, 0.6459, 0.7777], ["O", 0.3438, 0.5095, 0.9568], ["Sr", 0.2652, 0.7672, 0.2504], ["O", 0.5305, 0.2141, 0.6457], ["O", 0.07, 0.1024, 0.8509], ["Al", 0.1174, 0.4174, 0.583], ["Al", 0.9535, 0.5609, 0.9568], ["O", 0.9324, 0.9108, 0.7945], ["Al", 0.436, 0.0574, 0.089], ["O", 0.2129, 0.0813, 0.4659], ["O", 0.2371, 0.4681, 0.5194], ["O", 0.6503, 0.7022, 0.7675], ["O", 0.923, 0.3029, 0.7576], ["O", 0.4101, 0.7235, 0.3891], ["O", 0.1075, 0.2695, 0.5653], ["O", 0.0014, 0.4774, 0.5274], ["Sr", 0.7627, 0.9215, 0.588], ["O", 0.5048, 0.4412, 0.1147], ["Sr", 0.4931, 0.8319, 0.7137], ["Sr", 0.6334, 0.502, 0.7475], ["Sr", 0.3196, 0.0908, 0.3073], ["Sr", 0.726, 0.5192, 0.0466], ["O", 0.7422, 0.4843, 0.5897], ["O", 0.3998, 0.1182, 0.9691], ["Al", 0.9697, 0.0047, 0.8937], ["Sr", 0.9282, 0.0263, 0.1428], ["O", 0.1558, 0.7431, 0.0901], ["Al", 0.7566, 0.8531, 0.3458], ["O", 0.1971, 0.817, 0.8819], ["Al", 0.4617, 0.5472, 0.0236], ["O", 0.7358, 0.1229, 0.6235], ["O", 0.0621, 0.4953, 0.9096], ["O", 0.7837, 0.151, 0.2343], ["Al", 0.8408, 0.1045, 0.3594], ["Sr", 0.3223, 0.339, 0.1655], ["O", 0.1051, 0.7614, 0.3519], ["Sr", 0.0792, 0.9354, 0.4454], ["O", 0.4727, 0.6754, 0.0947], ["O", 0.8146, 0.8507, 0.2214], ["Sr", 0.3501, 0.631, 0.5509], ["O", 0.8187, 0.3911, 0.2261], ["O", 0.961, 0.0386, 0.3341], ["Sr", 0.0787, 0.208, 0.3698], ["O", 0.9291, 0.5487, 0.0924], ["Sr", 0.361, 0.8106, 0.9982], ["O", 0.8763, 0.2251, 0.4301], ["Sr", 0.5806, 0.3657, 0.5267], ["O", 0.9952, 0.7051, 0.9359], ["Sr", 0.6545, 0.6442, 0.497], ["Sr", 0.5557, 0.0664, 0.5163], ["Al", 0.0956, 0.8031, 0.9789], ["O", 0.2624, 0.2968, 0.3349], ["O", 0.7111, 0.3007, 0.0636], ["O", 0.7123, 0.7241, 0.9863], ["Sr", 0.1828, 0.5308, 0.0547], ["O", 0.3035, 0.7171, 0.7155], ["O", 0.9526, 0.72, 0.6729], ["O", 0.4609, 0.9678, 0.37], ["O", 0.8068, 0.7702, 0.4484], ["Sr", 0.9067, 0.4854, 0.7006]]}, "run_times": ["r²SCAN and HSE06 on the channel's crystal in our DFT code (8 atoms): 8 s on 16 vCPUs (Intel Xeon).", "melt and quench of the insulator on the channel with PET-MAD, 10 runs (281 atoms): 863 to 1,657 s each on 16 vCPUs (AMD EPYC, Intel Xeon).", "r²SCAN relaxation of the stack in our DFT code, 10 runs (377 atoms): 230 to 572 s each on 16 vCPUs (AMD EPYC, Intel Xeon).", "melt, quench and vibrations of the glass with PET-MAD, on its energy's gradient, 6 runs (114 atoms): 4,224 to 4,443 s each on 4 vCPUs (AMD EPYC).", "r²SCAN relaxation of the glass in our DFT code, 6 runs (114 atoms): 127 to 540 s each on 16 vCPUs (AMD EPYC, Intel Xeon).", "levels of the glass in our DFT code, once with HSE06 and twice with dielectric-dependent PBE0, 6 runs (114 atoms): 255 to 593 s each on 16 vCPUs (AMD EPYC, Intel Xeon)."]}